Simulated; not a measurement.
{"formula": "HfTiO4", "space_group": "P2/c", "property": "dielectric response", "method": {"name": "r²SCAN perturbation theory, at 0 K", "program": "dft", "known_error": "In our tests against measurements, in r²SCAN, electronic permittivities over 5, in transition metals' compounds, were typically 16% too high (12 crystals), and static ones from 20 to 40 were 16% off (20, mostly measured at room temperature)."}, "notes": ["The indices and the reflectance, at normal incidence, hold well below the gap and above the vibrations, and the polarisability is by Clausius and Mossotti's relation. A single permittivity is a mean over directions, and the single index and the reflectance follow from the mean electronic permittivity. The principal indices are listed lowest first, and the birefringence is their spread.", "Tensors have x along a and y in the plane of a and b, and a Born tensor is that of the atom at its site's listed position, with a row for each direction of the field. An element's sites are numbered in the structure's order.", "The listed frequencies are harmonic, at Γ and transverse, with each degenerate set given once. Stability away from Γ wasn't calculated.", "The values leave out spin–orbit coupling.", "The remaining notes are on the crystal's structure and ground state.", "In a wide-gap oxide of Ti, V, Nb, Ta, Mo or W, the gap in r²SCAN is typically 0 to 15% below the measured edge of absorption, by our tests."], "caution": "Some of these results are doubtful; see the notes after them.", "structure": {"cell": {"a": 4.884, "b": 5.163, "c": 5.021, "beta": 97}, "sites": [["Hf", "2e", 0, 0.2369, 0.25], ["Ti", "2f", 0.5, 0.6971, 0.25], ["O", "4g", 0.2377, 0.0764, 0.5902], ["O", "4g", 0.2544, 0.4355, 0.9944]], "relaxed_in": "r²SCAN", "starting_structure": "a calculated one from the Alexandria database"}, "values": {"static_permittivity": 28.3, "electronic_permittivity": 5.46, "ionic_permittivity": 22.8, "refractive_index": 2.34, "principal_refractive_indices": [2.279, 2.299, 2.432], "birefringence": 0.153, "reflectance_below_the_gap": 0.161, "electronic_polarisability_Å3_per_formula_unit": 8.97, "static_permittivity_tensor": [[38.4, 0, 9.9], [0, 18.9, 0], [9.9, 0, 27.4]], "electronic_permittivity_tensor": [[5.81, 0, 0.23], [0, 5.19, 0], [0.23, 0, 5.39]], "born_charges_e": [{"site": "Hf", "mean": 5.58, "tensor": [[5.8, 0, 0.04], [0, 5.17, 0], [0.11, 0, 5.77]]}, {"site": "Ti", "mean": 5.11, "tensor": [[5.81, 0, 0.52], [0, 4.77, 0], [0.51, 0, 4.75]]}, {"site": "O1", "mean": -2.73, "tensor": [[-2.89, -1.11, -0.94], [-1.13, -2.72, -0.03], [-0.96, 0.02, -2.57]]}, {"site": "O2", "mean": -2.62, "tensor": [[-2.91, -0.01, 0.66], [-0.08, -2.25, -0.1], [0.65, -0.06, -2.69]]}], "infrared_active_frequencies_cm-1": [133, 183, 202, 223, 273, 315, 316, 365, 425, 429, 536, 577, 602, 654, 733], "permittivity_that_each_adds": [6.89, 0.88, 4.4, 0.35, 0.86, 2.58, 0.7, 0.22, 1.81, 2.05, 0.98, 0.23, 0.76, 0.06, 0.03], "other_optical_frequencies_cm-1": [107, 130, 135, 188, 231, 260, 268, 360, 398, 414, 423, 475, 522, 529, 662, 674, 690, 792], "highest_polar_longitudinal_frequency_cm-1": 832}, "measured": ["Measured on HfTiO4 (orthorhombic, Pbcn): refractive index 2.2 (film, at 550 nm, annealed, XPS Hf:Ti 0.38:0.62).", "Measured on HfTiO4 (orthorhombic, Pbcn): refractive index 2.08 (film, at 550 nm, as deposited, XPS Hf:Ti 0.48:0.52).", "Measured on HfTiO4 (phase not stated): static permittivity 34.6 (ceramic, furnace-cooled (low) form).", "Measured on HfTiO4 (Pbcn): static permittivity 33.3 (ceramic, quenched (high) form).", "Measured on HfTiO4 (alloy, Pbcn): static permittivity 33 (293 K, dielectric measurement at 1 kHz)."], "ground_state": {"method": "r²SCAN", "program": "dft", "energy_above_hull_meV_per_atom": 17, "magnetic_order": "none"}, "notes_on_the_results": {"notes": ["The k-mesh may be coarse for the vibrations. It wasn't refined further, since a small error in their forces would change the static permittivity by under 4%.", "Of the 22.8 that the ions add to the mean permittivity, 6.89 comes from the vibration at 133 cm⁻¹ (kinetic energy 79% O and 18% Hf), 4.40 from that at 202 cm⁻¹ (54% O, 30% Hf and 16% Ti) and 2.58 from that at 315 cm⁻¹ (91% O). The polar vibrations' mean frequency, weighted by what each adds and taken over inverse squares, is 194 cm⁻¹.", "The lowest optical vibration's kinetic energy is 91% Hf, and the highest one's 95% O.", "The structure's symmetry forbids piezoelectricity."]}, "run_times": {"this_property": ["r²SCAN DFPT Γ-point phonons, permittivity and Born charges with their ground state (12 atoms, 90 k-points, further k-points of its own for the field's response): 23 s on 16 vCPUs (AMD EPYC)."]}}